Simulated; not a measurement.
{"formula": "Hf2Mo3Al4", "space_group": "Fmmm", "property": "plasma frequency and Fermi velocity", "method": {"name": "r²SCAN", "program": "The DFT code and BoltzTraP2 26.3.1", "known_error": "In our tests on 28 metals, its plasma frequencies missed the measured ones by 13% in the median and were mostly too high, most of all in the magnets Fe and FeSn, at 1.7 and 2.6 times the measured."}, "notes": ["BoltzTraP2 interpolated the bands from 561 irreducible k-points. The sums over the Fermi surface are at 300 K, without spin–orbit coupling. The plasma frequency is Drude's, unscreened. All electrons are taken to have one mean free path λ, which isn't calculated. Correlations that make electrons heavier are left out."], "values": {"plasma_frequency_eV": 4.0, "rms_fermi_velocity_1e5_m_per_s": 4.4, "resistivity_times_mean_free_path_1e-16_ohm_m2": 14.9, "lowest_plasma_frequency_eV": 3.56, "highest_plasma_frequency_eV": 4.4, "resistivity_times_mean_free_path_along_best_axis_1e-16_ohm_m2": 12.4, "resistivity_times_mean_free_path_along_worst_axis_1e-16_ohm_m2": 19.9}, "structure": {"cell": {"a": 5.187, "b": 9.185, "c": 13.098}, "sites": [["Hf", "8i", 0, 0, 0.3761], ["Mo", "4a", 0, 0, 0], ["Mo", "8e", 0.25, 0.25, 0], ["Al", "16m", 0, 0.159, 0.1748]], "relaxed_in": "r²SCAN", "starting_structure": "a calculated one from the Alexandria database"}, "ground_state": {"method": "r²SCAN", "program": "dft", "energy_above_hull_meV_per_atom": 109, "magnetic_order": "none"}, "notes_on_the_results": {"notes": ["The plasma frequency is 4.40 eV along a, 3.99 along b and 3.56 along c, with a root mean square of 4.00. On their own k-mesh, these sums have 0.55 states per eV and atom at the Fermi level.", "The resistivity times λ is 12.4 × 10⁻¹⁶ Ω m² along a, 14.1 along b and 19.9 along c, with a harmonic mean of 14.9."]}, "run_times": {"this_property": ["r²SCAN single point with band energies (9 atoms, 324 k-points, bands at 99 k-points): 15 s on 4 vCPUs (AMD EPYC).", "r²SCAN single point with band energies, 4 runs (9 atoms, 324 k-points): from 7 s (bands at 561 k-points) to 17 s (bands at 240 k-points) on 16 vCPUs, summing to 45 s.", "BoltzTraP2, band interpolation and Boltzmann transport, 3 runs (9 atoms, 6 bands): from 4 s (99 irreducible k-points) to 6 s (561 irreducible k-points) on 4 vCPUs (Intel Xeon), summing to 15 s.", "Together these used 14 vCPU-minutes."]}}